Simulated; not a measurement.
{"formula": "Sc4SnTe4", "space_group": "C2/m", "property": "plasma frequency and Fermi velocity", "method": {"name": "r²SCAN+rVV10", "program": "The DFT code and BoltzTraP2 26.3.1", "known_error": "In our tests on 28 metals, its plasma frequencies missed the measured ones by 13% in the median and were mostly too high, most of all in the magnets Fe and FeSn, at 1.7 and 2.6 times the measured."}, "notes": ["BoltzTraP2 interpolated the bands from 637 irreducible k-points. The sums over the Fermi surface are at 300 K, without spin–orbit coupling. The plasma frequency is Drude's, unscreened. All electrons are taken to have one mean free path λ, which isn't calculated. Correlations that make electrons heavier are left out."], "values": {"plasma_frequency_eV": 1.53, "rms_fermi_velocity_1e5_m_per_s": 4.38, "resistivity_times_mean_free_path_1e-16_ohm_m2": 93.7, "lowest_plasma_frequency_eV": 1.38, "highest_plasma_frequency_eV": 1.72, "resistivity_times_mean_free_path_along_best_axis_1e-16_ohm_m2": 76.8, "resistivity_times_mean_free_path_along_worst_axis_1e-16_ohm_m2": 111}, "structure": {"cell": {"a": 13.819, "b": 4.119, "c": 10.163, "beta": 120.09}, "sites": [["Sc", "4i", 0.1973, 0, 0.3013], ["Sc", "4i", 0.4034, 0, 0.0989], ["Sn", "2a", 0, 0, 0], ["Te", "4i", 0.1978, 0, 0.7984], ["Te", "4i", 0.3989, 0, 0.5986]], "relaxed_in": "r²SCAN+rVV10", "starting_structure": "a calculated one from the Alexandria database"}, "ground_state": {"method": "r²SCAN+rVV10", "program": "dft", "energy_above_hull_meV_per_atom": 24, "magnetic_order": "none"}, "notes_on_the_results": {"notes": ["The plasma frequency is 1.72 eV along b, 1.48 at 9° from [101] and 1.38 at 11° from [10−1], with a root mean square of 1.53. On their own k-mesh, these sums have 0.13 states per eV and atom at the Fermi level.", "The resistivity times λ is 76.8 × 10⁻¹⁶ Ω m² along b, 100 at 6° from [101] and 111 at 13° from [10−1], with a harmonic mean of 93.7."]}, "run_times": {"this_property": ["r²SCAN+rVV10 single point with band energies, 5 runs (9 atoms, 200 k-points): from 11 s (bands at 88 k-points) to 24 s (bands at 637 k-points) on 16 vCPUs (AMD EPYC), summing to 77 s.", "BoltzTraP2, band interpolation and Boltzmann transport, 3 runs (9 atoms, 5 bands): from 3 s (88 irreducible k-points) to 5 s (637 irreducible k-points) on 4 vCPUs (AMD EPYC), summing to 11 s.", "Together these used 21 vCPU-minutes."]}}